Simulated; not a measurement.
{"formula": "Mn4Co8Ga3Si", "space_group": "R-3m", "property": "magnetocrystalline anisotropy and orbital moments", "method": {"name": "r²SCAN with spin–orbit coupling, in the projected form, by second variation, summed by tetrahedra", "program": "dft", "known_error": "On 20 ferromagnetic metals in our tests, given their measured structures and orders, it had the measured easy direction for 16 and the anisotropy constant within a factor of two for 10, but another order can reverse its sign. r²SCAN has no unique form for spins that can tilt. On 60 random magnets with small cells, in the DFT code but with smearing, older PAW data and coarser k-meshes, the spin–orbit part in its multicollinear form, which we trust less, differed from the projected form's by a median of 21%, and had the other sign for 6. In the projected form, second variation came within 10% of self-consistent runs for 56 of the 58 of those that had both."}, "notes": ["These values belong to the calculated collinear order, which may well not be the real one, and another order would have others.", "The anisotropy is for 0 K, and includes the dipolar energy. We haven't tested the orbital moments against measurements.", "An element's sites are numbered as they come in the structure.", "The remaining notes are on the crystal's structure and ground state.", "r²SCAN puts the magnetic metals Cr, Fe and Co too low in energy beside many of their compounds, so one that has been made can seem unstable, most of all where that element is among its competing phases.", "r²SCAN can give a metal moments that are too large, or that the real one lacks, and can choose the wrong order."], "caution": "Some of these results are doubtful; see the notes after them.", "values": {"anisotropy_constant_MJ_per_m3": 0.0041, "anisotropy_energy_meV_per_magnetic_atom": 0.0004, "easy_axis": "c", "direction_is_clear_of_the_k_point_error": false, "spin_magnetisation_T": 1.15, "orbital_moments_μB": {"spins along c": {"Mn1": 0.017, "Mn2": 0.018, "Co1": 0.014, "Co2": 0.017, "Co3": 0.015, "Co4": 0.015}, "spins along a": {"Mn1": 0.017, "Mn2": 0.017, "Co1": 0.015, "Co2": 0.015, "Co3": 0.016, "Co4": 0.016}}}, "structure": {"cell": {"a": 3.995, "c": 39.159}, "sites": [["Mn", "6c", 0, 0, 0.1251], ["Mn", "6c", 0, 0, 0.3754], ["Co", "6c", 0, 0, 0.0629], ["Co", "6c", 0, 0, 0.1861], ["Co", "6c", 0, 0, 0.3124], ["Co", "6c", 0, 0, 0.4395], ["Ga", "3a", 0, 0, 0], ["Ga", "6c", 0, 0, 0.2495], ["Si", "3b", 0, 0, 0.5]], "relaxed_in": "r²SCAN", "starting_structure": "a calculated one, made by putting other elements into a structure from the Materials Project or the Crystallography Open Database and relaxing it with the learned potential PET-OMat"}, "ground_state": {"method": "r²SCAN", "program": "dft", "energy_above_hull_meV_per_atom": 1, "magnetic_order": "ferromagnetic", "kind_of_order_is_decided_in_this_method": false}, "notes_on_the_results": {"notes": ["Spin–orbit coupling is added to the collinear state by second variation. In r²SCAN the spin moments within atomic spheres are Mn1 2.92, Mn2 2.96, Co1 0.90, Co2 0.91, Co3 0.90, Co4 0.93, Ga1 −0.07, Ga2 −0.07, Si −0.07 μB. The magnetic atoms are taken to be those of Mn1, Mn2, Co1, Co2, Co3 and Co4.", "The easy axis comes out as c. Spins at right angles to it, along a, cost 0.0004 meV per magnetic atom more, so K = 0.0041 MJ/m³, to within about 0.0045 from the k-points and how they are summed. K is too near its error, so which direction is easier isn't settled.", "In meV per magnetic atom, the energy along a less that along c is made of +0.0005 from spin–orbit coupling in second variation with smearing, +0.0000 from removing the smearing and −0.0002 from the dipolar fields between the atoms (without a sample's shape). Half the change in each element's spin–orbit energy is Mn −0.0006, Co +0.0006, Ga +0.0006, Si −0.0002. That splits what two elements cause together equally between them, and would add up to the first part if second order were exact.", "Orbital moments are means over a site's atoms, projected on orthogonalised (Löwdin) atomic orbitals, in second variation, and positive where parallel to the atom's spin.", "The anisotropy field 2|K|/M would be 0.0089 T and the hardness 0.06, but no field, magnetic hardness or energy product is given as a value, since K's sign isn't settled.", "The dipolar part is summed over the spin density of the run without spin–orbit coupling. It leaves out each atom's field on itself, taking an atom to be all the points that lie nearest to it. With touching spheres as the atoms, it would be −0.0001 meV per magnetic atom, in place of −0.0002.", "In its projected form, r²SCAN sees the spin density only along the direction that is being tested, so a tilt of the spins away from that direction has no exchange field.", "The finest k-mesh has 2,048 points. The directions' energies are summed on it by tetrahedra, which have no smearing but converge more slowly with the k-mesh. The density, the spin and orbital moments and the elements' shares have a Gaussian smearing of 0.1 eV. The PAW data and the cutoff, of 561 eV, are the defaults of the DFT code.", "The remaining notes are on the crystal's structure and ground state.", "The magnetic order is undecided, since the lowest states are too close to rank with confidence."]}, "run_times": {"this_property": ["r²SCAN single point (16 atoms, 256 k-points, spin-polarised): 30 s on 4 vCPUs (Intel Xeon).", "NumPy and SciPy, dipolar sum over the spin density: 9 s on 4 vCPUs (Intel Xeon).", "r²SCAN single point with force-theorem magnetic anisotropy, continued from the converged state, 2 runs (16 atoms, 256 k-points, spin-polarised): 89 s and 5.7 min (2,048-point k-mesh for the non-self-consistent bands) on 4 vCPUs (Intel Xeon).", "Together these used 31 vCPU-minutes."]}}